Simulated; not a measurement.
{"formula": "Co2Pd9Cu", "space_group": "P4/mmm", "property": "orbital make-up of the electronic states", "method": {"name": "r²SCAN, with Löwdin's projections of the states", "program": "our DFT code", "known_error": "In our tests on 61 crystals, our DFT code and VASP agreed within 0.05 eV on a centre and 1 point on a share nine times in ten, but another choice of orbitals often changes a share by 10 to 60% of itself, and typically moves a centre by 0.1 eV, or by 0.3 for an early metal's d and 0.7 for a metal's p."}, "notes": ["Our DFT code projects the states on free atoms' orbitals, made orthogonal by Löwdin's method, and our own script averages over energy, so counts and shares are approximate.", "A shell's centre is the mean energy of the middle 80% of its filled states, over all its element's atoms, and its marks are the means around their 10% and 90% points. Its count includes its share of the bonds, so a formally empty shell has one too.", "Energies are from the Fermi level, and states are counted down to −12 eV. A shell may have gaps between its marks, so its centre is a mean and needn't be a level. Weight in a distant band can pull a mark far out, and the centre too.", "Densities of states are of both spins, and are converged to about 5%, except beside narrow peaks and in dips. Those at the Fermi level are averaged over about 0.1 eV, so beside a steep edge they take in its tail.", "The rest of the states lies in shells that aren't named, such as most elements' outer s, or in no orbital, as between the atoms. Most metals' empty p shells aren't projected on, so their neighbours' counts and shares take in part of that weight.", "The remaining notes are on the crystal's structure and ground state.", "r²SCAN puts the magnetic metals Cr, Fe and Co too low in energy beside many of their compounds, so one that has been made can seem unstable, most of all where that element is among its competing phases.", "r²SCAN can give a metal moments that are too large, or that the real one lacks, and can choose the wrong order."], "structure": {"cell": {"a": 3.83, "c": 11.629}, "sites": [["Co", "2g", 0, 0, 0.3297], ["Pd", "1c", 0.5, 0.5, 0], ["Pd", "2e", 0, 0.5, 0.5], ["Pd", "2h", 0.5, 0.5, 0.3343], ["Pd", "4i", 0, 0.5, 0.1675], ["Cu", "1a", 0, 0, 0]], "relaxed_in": "r²SCAN", "starting_structure": "a calculated one from the Alexandria database"}, "values": {"filled_shells": {"Co 3d": {"electrons_per_atom": 7.5, "centre_eV": -2.87, "lower_mark_eV": -4.9, "upper_mark_eV": -0.6}, "Pd 4d": {"electrons_per_atom": 9.3, "centre_eV": -2.8, "lower_mark_eV": -4.9, "upper_mark_eV": -0.8}, "Cu 3d": {"electrons_per_atom": 9.8, "centre_eV": -2.05, "lower_mark_eV": -3.7, "upper_mark_eV": -0.9}}, "states_at_the_fermi_level_per_eV_per_atom": 0.94, "mean_states_per_eV_per_atom_in_ranges_from_the_fermi_level": {"−1.5 to 0 eV": 1.61, "−0.3 to 0 eV": 1.1, "0 to 0.3 eV": 0.7, "0 to 1.5 eV": 0.6}, "shares_at_the_fermi_level_percent": {"Pd 4d": 70, "Co 3d": 15, "Cu 3d": 2, "the rest": 12}, "states_at_the_fermi_level_per_eV_per_atom_of_its_element": {"Co 3d": 0.87, "Pd 4d": 0.89, "Cu 3d": 0.22}}, "ground_state": {"method": "r²SCAN", "program": "our DFT code", "energy_above_hull_meV_per_atom": 26, "magnetic_order": "ferromagnetic"}, "notes_on_the_results": {"notes": ["Within 1.5 eV of the Fermi level the density of states, per eV and atom and averaged over about 0.1 eV, is highest (2.19) at −0.95 eV. Within 1.5 eV of the Fermi level it is lowest (0.28) at the upper end of that range."]}, "run_times": {"this_property": ["Our DFT code, r²SCAN single point with density of states (12 atoms, 243 k-points, 1,734-point k-mesh for the density of states, spin-polarised): 59 s on 16 vCPUs (AMD EPYC)."]}}